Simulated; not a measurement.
{"formula": "MnSbSe2I", "space_group": "C2/m", "property": "electronic permittivity and Born charges", "method": {"name": "HSE06 perturbation theory, with the ions held, on the structure from r²SCAN+rVV10, in its magnetic order and averaged over that order's domains", "program": "dft", "known_error": "In our tests of HSE06 on 15 magnetic insulators, beside four in which it gave no value or didn't finish, the electronic permittivity was typically 6% from the measured one, and no crystal's mean error was much over 10%, except in two compounds of Eu, whose values were 20 and 51% too high, but no tested crystal was made of layers or chains."}, "notes": ["The indices and the reflectance, at normal incidence, hold well below the gap and above the vibrations, and the polarisability is by Clausius and Mossotti's relation. A single permittivity is a mean over directions, and the single index and the reflectance follow from the mean electronic permittivity. The principal indices are listed lowest first, and the birefringence is their spread.", "Tensors have x along a and y in the plane of a and b, and a Born tensor is that of the atom at its site's listed position, with a row for each direction of the field. An element's sites are numbered in the structure's order.", "The structure's stability wasn't tested in HSE06.", "The values leave out spin–orbit coupling.", "The remaining notes are on the crystal's structure and ground state.", "Without a U, the gap in r²SCAN+rVV10 of a compound with moments on an open d shell can be several times too narrow.", "With spin–orbit coupling a gap in r²SCAN+rVV10 is usually too narrow, so it needn't be nearer the real one than the gap without.", "r²SCAN+rVV10 can choose the wrong magnetic order, or give one to a crystal that really has none."], "caution": "Some of these results are doubtful; see the notes after them.", "values": {"electronic_permittivity": 9.2, "refractive_index": 3.03, "principal_refractive_indices": [2.732, 3.048, 3.294], "birefringence": 0.562, "reflectance_below_the_gap": 0.254, "electronic_polarisability_Å3_per_formula_unit": 23.6, "electronic_permittivity_tensor": [[8.78, 0, 0.82], [0, 10.9, 0], [0.82, 0, 7.98]], "born_charges_e": [{"site": "Mn1", "mean": 2.83, "tensor": [[4.08, 0, -0.89], [0, 3.07, 0], [-0.39, 0, 1.34]]}, {"site": "Mn2", "mean": 2.9, "tensor": [[2.57, 0, 0.88], [0, 2.69, 0], [-0.14, 0, 3.43]]}, {"site": "Sb", "mean": 3.97, "tensor": [[3.03, 0, 0.6], [0, 6.01, 0], [0.58, 0, 2.85]]}, {"site": "Se1", "mean": -2.43, "tensor": [[-1.77, 0, -0.17], [0, -3.77, 0], [-0.48, 0, -1.75]]}, {"site": "Se2", "mean": -2.59, "tensor": [[-2.89, 0, -0.62], [0, -3.25, 0], [-0.26, 0, -1.63]]}, {"site": "I", "mean": -1.81, "tensor": [[-1.7, 0, 0.21], [0, -1.87, 0], [0.43, 0, -1.86]]}]}, "structure": {"cell": {"a": 13.299, "b": 4.03, "c": 10.064, "beta": 91.69}, "sites": [["Mn", "2a", 0, 0, 0], ["Mn", "2c", 0, 0, 0.5], ["Sb", "4i", 0.2938, 0, 0.1849], ["Se", "4i", 0.072, 0, 0.7581], ["Se", "4i", 0.3626, 0, 0.9445], ["I", "4i", 0.3642, 0, 0.5745]], "relaxed_in": "r²SCAN+rVV10", "starting_structure": "a measured one from the Crystallography Open Database"}, "ground_state": {"method": "r²SCAN+rVV10", "program": "dft", "energy_above_hull_meV_per_atom": 0, "magnetic_order": "antiferromagnetic"}, "notes_on_the_results": {"notes": ["Light that passes straight through the layers has indices of 2.803 and 3.294, which differ by 0.491.", "Where the gap without exact exchange is narrow or closed, as it is here, HSE06's electronic permittivity can be far off.", "The remaining notes are on the crystal's structure and ground state.", "The ground state's band edges weren't searched for again with spin–orbit coupling, so its gap with that may be too wide."]}, "run_times": {"this_property": ["HSE06 single point (20 atoms, 18 k-points, spin-polarised): 2.7 min on 16 vCPUs (Intel Xeon).", "HSE06 DFPT permittivity and Born charges with their ground state (20 atoms, 18 k-points, further k-points of its own for the field's response, spin-polarised): 77 min on 32 vCPUs (Intel Xeon).", "Together these used 42 vCPU-hours."]}}